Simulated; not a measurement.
{"formula": "BaI2F8", "space_group": "I-4", "property": "electric field gradients and quadrupole couplings", "method": {"name": "r²SCAN", "program": "dft", "known_error": "In our tests on 74 crystals, 83 quadrupole couplings of various elements lay typically 10% from the measured ones, and within 25% four times in five, though small ones can be far off."}, "notes": ["The gradients are for atoms at rest. Vzz is the tensor's principal value of largest size. A coupling is the size of eQVzz/h, for the isotope's tabulated quadrupole moment Q (Stone, IAEA, INDC(NDS)-0833, 2021). A site's number counts its element's sites in the structure's order.", "Spin–orbit coupling is left out, which can move the gradients at and beside I. In our tests it moved some heavy elements' by next to nothing, and Bi's in Bi₂Se₃ by over half.", "The remaining notes are on the crystal's structure and ground state.", "The gap of a halide in r²SCAN is typically 25 to 35% too narrow, by our tests."], "values": {"sites": {"Ba1": {"Vzz_1e21_V_per_m2": -4.26, "asymmetry": 0.0, "isotope": "137Ba", "quadrupole_coupling_size_MHz": 24.3, "highest_NQR_line_MHz": 12.2}, "Ba2": {"Vzz_1e21_V_per_m2": -1.39, "asymmetry": 0.0, "isotope": "137Ba", "quadrupole_coupling_size_MHz": 7.91, "highest_NQR_line_MHz": 3.96}, "I": {"Vzz_1e21_V_per_m2": -229, "asymmetry": 0.01, "Vzz_axis": "at 90° to its shortest bond (to F)", "isotope": "127I", "quadrupole_coupling_size_MHz": 3812, "highest_NQR_line_MHz": 1144}, "F1": {"Vzz_1e21_V_per_m2": 15.8, "asymmetry": 0.31}, "F2": {"Vzz_1e21_V_per_m2": 15.0, "asymmetry": 0.37}, "F3": {"Vzz_1e21_V_per_m2": 14.9, "asymmetry": 0.4}, "F4": {"Vzz_1e21_V_per_m2": 14.5, "asymmetry": 0.41}}}, "structure": {"cell": {"a": 9.902, "c": 8.647}, "sites": [["Ba", "2a", 0, 0, 0], ["Ba", "2c", 0, 0.5, 0.25], ["I", "8g", 0.1542, 0.2236, 0.6336], ["F", "8g", 0.0153, 0.8423, 0.7401], ["F", "8g", 0.0454, 0.3562, 0.5041], ["F", "8g", 0.0846, 0.7577, 0.2243], ["F", "8g", 0.157, 0.2324, 0.0475]], "relaxed_in": "r²SCAN", "starting_structure": "a guess, made by putting other elements into another crystal's structure, and relaxing or resizing it with learned potentials"}, "ground_state": {"method": "r²SCAN", "program": "dft", "energy_above_hull_meV_per_atom": 44, "magnetic_order": "none"}, "notes_on_the_results": {"notes": ["Among the atoms of I, Vzz lies along 4 different directions.", "By Löwdin's projections, I's p orbital along the axis of Vzz holds 1.99 electrons, and the two across it 0.66 each on average. These counts move charge from anions to cations, so they compare only between sites with like neighbours, and to about 0.03 electron. In our tests such counts followed large changes of a gradient, but not always those of about 10%."]}, "run_times": {"this_property": ["r²SCAN single point with electric field gradients (22 atoms, 96 k-points): 30 s on 4 vCPUs (Intel Xeon).", "r²SCAN single point (22 atoms, 96 k-points): 69 s on 4 vCPUs (Intel Xeon).", "Together these used 6.6 vCPU-minutes."]}}